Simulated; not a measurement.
{"formula": "Ga4SnO7", "space_group": "Pmn2_1", "property": "point defect", "of": {"defect": "Ga vacancy", "site": ["Ga", "4b", 0.2441, 0.681, 0.0185]}, "method": {"name": "r²SCAN supercell at one k-point, searched from several starting structures in PBEsol, corrected for its size, and set against HSE06's band edges", "program": "VASP 6.6.1, with our DFT code for the band edges and the permittivity, and pydefect 0.10.1 for the correction"}, "notes": ["Only the nearest neighbours are listed, so longer bonds may be left out.", "The remaining notes are on the crystal's structure and ground state.", "The gap in r²SCAN is typically 20 to 30% too narrow, by our tests."], "caution": "Some of these results are doubtful; see the notes after them.", "structure": {"cell": {"a": 12.953, "b": 5.329, "c": 5.065}, "sites": [["Ga", "4b", 0.1195, 0.1704, 0], ["Ga", "4b", 0.2441, 0.681, 0.0185], ["Sn", "2a", 0, 0.6689, 0.3467], ["O", "2a", 0, 0.329, 0.1061], ["O", "4b", 0.1188, 0.8344, 0.0965], ["O", "4b", 0.1425, 0.1784, 0.651], ["O", "4b", 0.2253, 0.3591, 0.1608]], "relaxed_in": "r²SCAN", "starting_structure": "a calculated one from the Alexandria database"}, "values": {"stable_charges": null, "transition_levels": null, "formation_energy_with_fermi_level_at_valence_band_top_eV": null, "formation_energy_with_fermi_level_in_mid_gap_eV": null}, "ground_state": {"method": "r²SCAN", "program": "our DFT code", "energy_above_hull_meV_per_atom": 95, "magnetic_order": "none"}, "notes_on_the_results": {"notes": ["Charges from +1 to −3 were calculated, in a supercell of 96 atoms whose images lie 10.7 Å apart. There, at one mean-value k-point, away from Γ, VASP relaxed 40 defect structures with PBEsol, and then, with r²SCAN, the best at each charge that the defect held. A relaxation stops, often at its first step in the second functional, once it is predicted to gain under 4 meV more in the first or 8 meV in the second, and that gain is counted. One that runs out of steps may have up to 50 meV left. The size correction (after Kumagai and Oba) uses a static permittivity of 6.7 to 10.3 by axis. Of two sites it is on the one that is lowest at a charge of −3, by 0.32 eV in PBEsol. Its other charges were started only there, and on another site its levels may differ.", "The band edges are HSE06's, by our DFT code, 3.9 eV apart. Aligned by the mean electrostatic potential, HSE06's valence-band top lies 0.45 eV below r²SCAN's, and its conduction-band bottom 0.35 eV above r²SCAN's, whose gap is 3.09 eV with the supercell's settings. These values leave out spin–orbit coupling, which hardly changes the ground state's gap. Unless it is said below, a deep level stays put while those edges move, so its depth changes by that edge's shift.", "The defect's levels aren't settled, since at a charge of +1, 0 and −1 the whole cell rearranged. Started from the same rearrangement, the perfect supercell gains nothing that matters in PBEsol, so the rearrangement is the defect's own, and reaches too far for this cell.", "The study goes on without counting those runs of the defect, so none of the numbers below is settled. As the Fermi level rises through the gap, the defect's charge goes from +1 to 0, then −1, then −2, then −3. (+1/0) isn't settled: at a charge of 0, a state that holds its hole may be missing. The charge of +1 may not be stable at all, since the state at a charge of 0 may lie lower. (0/−1) isn't settled: at a charge of 0, a state that holds its hole may be missing. Whatever that state's energy, the charges +1 and −1 cross 0.14 eV above the valence-band top and 3.76 eV below the conduction-band bottom, so the acceptor level is at least that deep. (−1/−2) lies 1.31 eV above the valence-band top and 2.59 eV below the conduction-band bottom. (−2/−3) lies 2.87 eV above the valence-band top and 1.03 eV below the conduction-band bottom.", "At a charge of −3, its 4 nearest O (at first 1.78 to 1.88 Å away) move by 0.1 to 0.8 Å outwards. At a charge of −2, with one unpaired electron and 66% of the atoms' spin on one Sn and one O, one Sn atom nearby moves 1.6 Å towards the site, and then has 5 O at 2.01 to 2.30 Å. At a charge of −1, one O atom nearby moves 1.8 Å, and then has 1 Ga at 1.85 Å and 1 Sn at 1.94 Å. At a charge of +1, one O atom nearby moves 2.3 Å, into the empty site, and then has 2 O at 1.46 Å.", "Formation energy, not settled: 4.25 eV with the Fermi level in mid-gap (6.55 eV at the valence-band top and −0.69 eV at the conduction-band bottom), under the conditions of growth that favour the defect most, with a chemical potential, counted from the element at 0 K, of −1.01 eV for Ga, in equilibrium with elemental Sn, solid Ga₂O₃ from the Materials Project and solid SnO₂ from the Materials Project. Where the energy is below zero, the defect would form until it had moved the Fermi level. These energies put the crystal 95 meV per atom above its competing phases of other formulas, so it is taken as level with them, which narrows the chemical potentials' range or fixes them.", "At a charge of −1 the defect can capture an electron from the conduction-band bottom, which frees 2.59 eV. Its luminescence isn't settled, since its levels aren't, so these numbers are only for information. The atoms then move, by 19.1 amu^½ Å in mass-weighted distance, and give 2.24 eV to phonons, so the emission peaks at 0.34 eV. Of that relaxation, 0.26 eV is the correction for the cell's size, mostly for the ions' polarisation beyond it. The motion and its forces are only those within the cell. By the forces that set off that motion, the phonons' mean energy is 28 meV, and so the Huang–Rhys factor is 79. That makes the band 0.59 eV wide at half its height in the cold, and 0.84 eV at 300 K. The two states' parabolas cross 0.01 eV up, which is the classical barrier to capture without light. Any error in HSE06's gap passes into these energies.", "At a charge of +1, 0 and −1 at least one starting structure didn't settle, or rearranged the whole cell, and is left out. At a charge of −1 or above, the vacancy's holes can bond the anions around it in many ways. So further starting structures brought those anions together, or moved one towards the empty site. The most promising new structures, if any, were also relaxed in r²SCAN, and count where it finds them clearly lower. A still lower one isn't ruled out.", "These further numbers aren't settled. States at a charge of +1, 0 and −1 aren't counted, since the whole cell rearranged. If they are counted, then by r²SCAN's own states, at +1, 0, −1, −2 and −3, the metastable (0/−1) lies 1.07 eV above the valence-band top, (+1/−1) lies 1.10 eV above the valence-band top, the uncounted state at a charge of 0 misses being stable by 0.03 eV and the uncounted state at a charge of −1 misses being stable by 0.62 eV."], "on_the_method": {"known_error": "This sort of defect wasn't checked systematically, but donors' levels deeper than 0.1 eV were 0.4 eV from measured ones on average, and anion vacancies' 0.6 eV; formation energies were 0.5 eV off for Schottky and Frenkel pairs, nearly all in halides, and a like calculation of neutral oxygen vacancies was 0.8 eV off."}}, "run_times": {"this_property": ["Our DFT code, r²SCAN single point (24 atoms, 36 k-points): 19 s on 4 vCPUs (AMD EPYC).", "Our DFT code, HSE06 single point with band energies (24 atoms, 18 k-points, bands at 1 k-point): 94 s on 16 vCPUs (AMD EPYC).", "Our DFT code, r²SCAN single point with band energies (24 atoms, 64 k-points, bands at 4 k-points): 26 s on 4 vCPUs (AMD EPYC).", "Our DFT code, r²SCAN DFPT Γ-point phonons, permittivity and Born charges with their ground state (24 atoms, 36 k-points, further k-points of its own for the field's response): 2.2 min on 16 vCPUs (AMD EPYC).", "pydefect, finite-size charge corrections, 48 runs: 2 to 4 s each on 4 vCPUs, summing to 1.8 min.", "Its runs, timed or not, include those on the perfect crystal, and any on an element, but not those behind its hull of competing phases."]}}